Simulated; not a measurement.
{"formula": "LaBiCu2O2S2", "space_group": "P4mm", "property": "electronic permittivity and Born charges", "method": {"name": "HSE06 perturbation theory, with the ions held, on the structure from r²SCAN", "program": "dft", "known_error": "In our tests of HSE06 on 19 crystals without moments, the electronic permittivity was typically 2% from the measured one, and at worst 35% too low."}, "notes": ["The indices and the reflectance, at normal incidence, hold well below the gap and above the vibrations, and the polarisability is by Clausius and Mossotti's relation. A single permittivity is a mean over directions, and the single index and the reflectance follow from the mean electronic permittivity. The principal indices are listed lowest first, and the birefringence is their spread.", "Tensors have x along a and y in the plane of a and b, and a Born tensor is that of the atom at its site's listed position, with a row for each direction of the field. An element's sites are numbered in the structure's order.", "The structure's stability wasn't tested in HSE06.", "The remaining notes are on the crystal's structure and ground state.", "r²SCAN binds monovalent Cu in oxides too weakly against divalent Cu and the metal, by about 0.1 eV for each Cu atom in our test against measurement. So it makes Cu₂O unstable against CuO and Cu, though the real one is stable.", "The ground state's two gaps alone don't show whether spin–orbit coupling has inverted the bands.", "r²SCAN puts Cu's and Ag's filled d levels too high, so such a compound's gap is typically 0.6 to 1.1 eV too narrow, and can close.", "With spin–orbit coupling a gap in r²SCAN is usually too narrow, unless the bands are inverted, so it needn't be nearer the real one than the gap without."], "caution": "Some of these results are doubtful; see the notes after them.", "structure": {"cell": {"a": 3.924, "c": 8.579}, "sites": [["La", "1a", 0, 0, 0], ["Bi", "1b", 0.5, 0.5, 0.2965], ["Cu", "2c", 0.5, 0, 0.6567], ["O", "2c", 0.5, 0, 0.1614], ["S", "1a", 0, 0, 0.5071], ["S", "1b", 0.5, 0.5, 0.8286]], "relaxed_in": "r²SCAN", "starting_structure": "a calculated one from the Open Quantum Materials Database"}, "values": {"electronic_permittivity": 7.53, "refractive_index": 2.74, "principal_refractive_indices": [2.632, 2.799, 2.799], "birefringence": 0.166, "reflectance_below_the_gap": 0.217, "electronic_polarisability_Å3_per_formula_unit": 21.6, "electronic_permittivity_tensor": [[7.83, 0, 0], [0, 7.83, 0], [0, 0, 6.93]], "born_charges_e": [{"site": "La", "mean": 4.66, "tensor": [[4.32, 0, 0], [0, 4.32, 0], [0, 0, 5.35]]}, {"site": "Bi", "mean": 5.26, "tensor": [[5.66, 0, 0], [0, 5.66, 0], [0, 0, 4.46]]}, {"site": "Cu", "mean": 0.85, "tensor": [[1.08, 0, 0], [0, 0.95, 0], [0, 0, 0.53]]}, {"site": "O", "mean": -3.31, "tensor": [[-2.68, 0, 0], [0, -3.95, 0], [0, 0, -3.31]]}, {"site": "S1", "mean": -2.44, "tensor": [[-2.59, 0, 0], [0, -2.59, 0], [0, 0, -2.12]]}, {"site": "S2", "mean": -2.57, "tensor": [[-2.78, 0, 0], [0, -2.78, 0], [0, 0, -2.13]]}]}, "ground_state": {"method": "r²SCAN", "program": "dft", "energy_above_hull_meV_per_atom": 2, "magnetic_order": "none"}, "notes_on_the_results": {"notes": ["Those differ slightly, which adds to the error of any difference between the runs, and can by itself fail a check.", "The field's k-mesh was a little too coarse. So HSE06's response is corrected by two thirds of the change that r²SCAN shows from that mesh to a converged one, since HSE06's electronic permittivity changed by about that share in our tests. Uncorrected, the mean electronic permittivity is 7.26.", "Where the gap without exact exchange is narrow or closed, as it is here, HSE06's electronic permittivity can be far off. In our test on PbS, as HSE06 relaxed it, it was 24% too low.", "Spin–orbit coupling may invert the bands, and these values, which leave it out, could then be far off."]}, "run_times": {"this_property": ["HSE06 single point (8 atoms, 64 k-points): 13 s on 16 vCPUs (AMD EPYC).", "HSE06 DFPT permittivity and Born charges with their ground state (8 atoms, 64 k-points): 3.3 min on 16 vCPUs (AMD EPYC).", "r²SCAN DFPT permittivity and Born charges with their ground state (8 atoms, 64 k-points): 73 s on 4 vCPUs (AMD EPYC).", "r²SCAN DFPT permittivity and Born charges with their ground state (8 atoms, 294 k-points, further k-points of its own for the field's response): 25 s on 16 vCPUs (AMD EPYC).", "Together these used 68 vCPU-minutes."]}}